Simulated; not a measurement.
{"series": "Crystals in I4/mmm with 1 La, 2 Pd and 2 X in the primitive cell: Hall coefficients", "what_changes": "the element X, and at times its site or the structure's type", "about": "These values are gathered from the members' own records, and the series may have further members that aren't given here. A pair of members is compared in the methods that have both. The methods disagree on it if two put it in opposite orders, each by more than any stated margin, and it's otherwise too close to tell if one is within that margin. Signs are counted likewise. A percentage is null where the mean size is within the margin. Agreement between methods doesn't show that they're right.", "quantities": [{"quantity": "the mean weak-field Hall coefficient at 295 K, for equal mean free paths, in 1e-10 m³/C", "methods_and_checks": ["Plane-wave PAW DFT, on perfect crystals at zero pressure, some of which may really be disordered, or stable only at another pressure or temperature. The main method is r²SCAN. Every method takes the main one's 0 K lattice. The transport is semiclassical, and the scattering isn't calculated: all states are assumed to have equal paths. The mean is a third of the Hall tensor's trace, and is negative for electrons. Our Hall coefficients missed their lab check, which was fixed beforehand for equal paths. In 15 nonmagnetic compounds at room temperature, two of them silicides and none an aluminide, the main method's differed from the measured ones by a median 59%, with one sign wrong, and 5 of 14 elements' signs were wrong too. For equal times the compounds' differed by 57%, with no sign wrong. With the phonons' own scattering they differed by 39%, with no sign wrong, in the 14 that gave a value. Most of the measurements are of films or were read off figures, and three doubtful ones were left out. Other studies of three of our worst misses, which we looked for only afterwards, differ from those used by up to tenfold and lie nearer to ours, so these figures may overstate our errors up to twofold."], "members": [{"member": "LaPd2Si2 (I4/mmm)", "note": "In r²SCAN its bands' parts of the mean Hall coefficient for equal paths nearly cancel, so unequal scattering could change even its sign.", "r²SCAN": 0.584, "PBEsol": 0.67, "LAK": 0.541, "HSE06": 0.6, "r²SCAN with spin–orbit coupling": 0.585}, {"member": "LaPd2Ge2 (I4/mmm)", "r²SCAN": 0.747, "PBEsol": 0.631, "LAK": 0.816, "HSE06": 0.859, "r²SCAN with spin–orbit coupling": 0.754}, {"member": "LaPd2As2 (I4/mmm)", "r²SCAN": 3.42, "PBEsol": 3.49, "LAK": 3.43, "HSE06": 3.86, "r²SCAN with spin–orbit coupling": 3.41}], "agreement": {"margin": 0.05, "all methods": {"on_each_member's_sign": {"agree": 3, "disagree": 0}, "on_each_pair's_order": {"agree": 2, "disagree": 0, "too_close_to_tell": 1}}, "PBEsol against r²SCAN": {"on_each_member's_sign": {"agree": 3, "disagree": 0}, "on_each_pair's_order": {"agree": 2, "disagree": 0, "too_close_to_tell": 1}, "mean_difference": 0.0133, "mean_absolute_difference_as_percent_of_the_mean_size": 5.7, "mean_absolute_difference_in_changes_between_members_as_percent_of_their_mean_size": 7.1}, "LAK against r²SCAN": {"on_each_member's_sign": {"agree": 3, "disagree": 0}, "on_each_pair's_order": {"agree": 3, "disagree": 0}, "mean_difference": 0.012, "mean_absolute_difference_as_percent_of_the_mean_size": 2.6, "mean_absolute_difference_in_changes_between_members_as_percent_of_their_mean_size": 3.9}, "HSE06 against r²SCAN": {"on_each_member's_sign": {"agree": 3, "disagree": 0}, "on_each_pair's_order": {"agree": 3, "disagree": 0}, "mean_difference": 0.189, "mean_absolute_difference_as_percent_of_the_mean_size": 12.0, "mean_absolute_difference_in_changes_between_members_as_percent_of_their_mean_size": 15.0}, "r²SCAN with spin–orbit coupling against r²SCAN": {"on_each_member's_sign": {"agree": 3, "disagree": 0}, "on_each_pair's_order": {"agree": 3, "disagree": 0}, "mean_difference": -0.000667, "mean_absolute_difference_as_percent_of_the_mean_size": 0.4, "mean_absolute_difference_in_changes_between_members_as_percent_of_their_mean_size": 0.6}}}, {"quantity": "the mean weak-field Hall coefficient at 295 K, for equal relaxation times, in 1e-10 m³/C", "methods_and_checks": ["Plane-wave PAW DFT, on perfect crystals at zero pressure, some of which may really be disordered, or stable only at another pressure or temperature. The main method is r²SCAN. Every method takes the main one's 0 K lattice. The transport is semiclassical, and the scattering isn't calculated: all states are assumed to have equal times. The mean is a third of the Hall tensor's trace, and is negative for electrons. Our Hall coefficients missed their lab check, which was fixed beforehand for equal paths. In 15 nonmagnetic compounds at room temperature, two of them silicides and none an aluminide, the main method's differed from the measured ones by a median 59%, with one sign wrong, and 5 of 14 elements' signs were wrong too. For equal times the compounds' differed by 57%, with no sign wrong. With the phonons' own scattering they differed by 39%, with no sign wrong, in the 14 that gave a value. Most of the measurements are of films or were read off figures, and three doubtful ones were left out. Other studies of three of our worst misses, which we looked for only afterwards, differ from those used by up to tenfold and lie nearer to ours, so these figures may overstate our errors up to twofold."], "members": [{"member": "LaPd2Si2 (I4/mmm)", "note": "In r²SCAN its bands' parts of the mean Hall coefficient for equal paths nearly cancel, so unequal scattering could change even its sign.", "r²SCAN": 0.213, "PBEsol": 0.236, "LAK": 0.186, "HSE06": 0.253, "r²SCAN with spin–orbit coupling": 0.313}, {"member": "LaPd2Ge2 (I4/mmm)", "r²SCAN": 0.634, "PBEsol": 0.57, "LAK": 0.659, "HSE06": 0.724, "r²SCAN with spin–orbit coupling": 0.725}, {"member": "LaPd2As2 (I4/mmm)", "r²SCAN": 1.42, "PBEsol": 1.72, "LAK": 1.36, "HSE06": 1.56, "r²SCAN with spin–orbit coupling": 1.49}], "agreement": {"margin": 0.05, "all methods": {"on_each_member's_sign": {"agree": 3, "disagree": 0}, "on_each_pair's_order": {"agree": 3, "disagree": 0}}, "PBEsol against r²SCAN": {"on_each_member's_sign": {"agree": 3, "disagree": 0}, "on_each_pair's_order": {"agree": 3, "disagree": 0}, "mean_difference": 0.0863, "mean_absolute_difference_as_percent_of_the_mean_size": 17.1, "mean_absolute_difference_in_changes_between_members_as_percent_of_their_mean_size": 30.2}, "LAK against r²SCAN": {"on_each_member's_sign": {"agree": 3, "disagree": 0}, "on_each_pair's_order": {"agree": 3, "disagree": 0}, "mean_difference": -0.0207, "mean_absolute_difference_as_percent_of_the_mean_size": 4.9, "mean_absolute_difference_in_changes_between_members_as_percent_of_their_mean_size": 7.0}, "HSE06 against r²SCAN": {"on_each_member's_sign": {"agree": 3, "disagree": 0}, "on_each_pair's_order": {"agree": 3, "disagree": 0}, "mean_difference": 0.09, "mean_absolute_difference_as_percent_of_the_mean_size": 11.9, "mean_absolute_difference_in_changes_between_members_as_percent_of_their_mean_size": 8.3}, "r²SCAN with spin–orbit coupling against r²SCAN": {"on_each_member's_sign": {"agree": 3, "disagree": 0}, "on_each_pair's_order": {"agree": 3, "disagree": 0}, "mean_difference": 0.087, "mean_absolute_difference_as_percent_of_the_mean_size": 11.5, "mean_absolute_difference_in_changes_between_members_as_percent_of_their_mean_size": 2.5}}}, {"quantity": "the transverse magnetoresistance at 295 K, in 10 T and for a path of 10 nm, in %", "methods_and_checks": ["Plane-wave PAW DFT, on perfect crystals at zero pressure, some of which may really be disordered, or stable only at another pressure or temperature. The main method is r²SCAN. Every method takes the main one's 0 K lattice. The transport is semiclassical, and the scattering isn't calculated: all states are assumed to have equal paths. It's a mean over three axes at right angles, and has no lab check."], "members": [{"member": "LaPd2Si2 (I4/mmm)", "r²SCAN": 0.79, "PBEsol": 0.78, "LAK": 0.75, "HSE06": 0.73, "r²SCAN with spin–orbit coupling": 0.69}, {"member": "LaPd2Ge2 (I4/mmm)", "r²SCAN": 0.72, "PBEsol": 0.74, "LAK": 0.69, "HSE06": 0.69, "r²SCAN with spin–orbit coupling": 0.64}, {"member": "LaPd2As2 (I4/mmm)", "r²SCAN": 0.89, "PBEsol": 1.0, "LAK": 0.82, "HSE06": 0.84, "r²SCAN with spin–orbit coupling": 0.86}], "agreement": {"margin": 0.01, "all methods": {"on_each_member's_sign": {"agree": 3, "disagree": 0}, "on_each_pair's_order": {"agree": 3, "disagree": 0}}, "PBEsol against r²SCAN": {"on_each_member's_sign": {"agree": 3, "disagree": 0}, "on_each_pair's_order": {"agree": 3, "disagree": 0}, "mean_difference": 0.04, "mean_absolute_difference_as_percent_of_the_mean_size": 5.8, "mean_absolute_difference_in_changes_between_members_as_percent_of_their_mean_size": 70.6}, "LAK against r²SCAN": {"on_each_member's_sign": {"agree": 3, "disagree": 0}, "on_each_pair's_order": {"agree": 3, "disagree": 0}, "mean_difference": -0.0467, "mean_absolute_difference_as_percent_of_the_mean_size": 5.8, "mean_absolute_difference_in_changes_between_members_as_percent_of_their_mean_size": 23.5}, "HSE06 against r²SCAN": {"on_each_member's_sign": {"agree": 3, "disagree": 0}, "on_each_pair's_order": {"agree": 3, "disagree": 0}, "mean_difference": -0.0467, "mean_absolute_difference_as_percent_of_the_mean_size": 5.8, "mean_absolute_difference_in_changes_between_members_as_percent_of_their_mean_size": 17.6}, "r²SCAN with spin–orbit coupling against r²SCAN": {"on_each_member's_sign": {"agree": 3, "disagree": 0}, "on_each_pair's_order": {"agree": 3, "disagree": 0}, "mean_difference": -0.07, "mean_absolute_difference_as_percent_of_the_mean_size": 8.8, "mean_absolute_difference_in_changes_between_members_as_percent_of_their_mean_size": 41.2}}}]}